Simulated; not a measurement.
{"formula": "SrCN2", "space_group": "R-3m", "property": "relaxed structure and ground state", "method": {"name": "B3LYP", "program": "dft", "in_general": "The crystal is relaxed with density functional theory in a plane-wave PAW code, using B3LYP, a hybrid functional that was fitted to molecules, with a fifth of exact exchange, with spin. DFT starts from a learned potential's guess (PET-MAD or PET-OMat) where that lies near the starting structure, and from the starting structure too where the guess goes far. A few collinear magnetic orders are tried wherever a moment survives, and the relaxation keeps the starting symmetry unless such an order lowers it. All this is at 0 K, for perfectly ordered crystals, without zero-point energy, spin–orbit coupling, a Hubbard U or long-range dispersion forces. Here r²SCAN relaxes each crystal first and searches its magnetic orders. B3LYP then relaxes it again on a coarser k-mesh, and its energy is corrected to the usual mesh by the change that r²SCAN shows between the two. In HSE06, where we tested it, that leaves an error of about 2 meV per atom in an insulator, and up to 20 in a metal. Where both functionals give a crystal no moments and a gap of over 0.15 eV, and r²SCAN shows that the coarser mesh displaces its structure, that is corrected in the same way."}, "values": {"volume_Å3_per_atom": 17.65, "density_g_per_cm3": 3.0, "formation_energy_eV_per_atom": -0.948, "band_gap_eV": 4.62, "least_direct_gap_eV": 5.58, "magnetic_order": "none"}, "structure": {"cell": {"a": 4.014, "c": 15.177}, "sites": [["Sr", "3a", 0, 0, 0], ["C", "3b", 0, 0, 0.5], ["N", "6c", 0, 0, 0.4192]], "relaxed_in": "B3LYP", "starting_structure": "a measured one from the Crystallography Open Database", "before_relaxation": {"space_group": "R-3m", "cell": {"a": 3.973, "c": 15.028}, "sites": [["Sr", "3a", 0, 0, 0], ["C", "3b", 0, 0, 0.5], ["N", "6c", 0, 0, 0.418]]}}, "measured": ["Measured at an unlisted temperature: a = 3.973 Å and c = 15.028 Å (Liao and Dronskowski, Acta Crystallographica E, 2004; COD 2204347). The relaxed volume is 3.1% larger. In the measured cell, the relaxed fractional coordinates put every atom within 0.02 Å of its measured place."], "notes_on_the_results": {"notes": ["Relaxed SrCN₂: space group R-3m, 4 atoms in the primitive cell, 17.65 Å³ per atom, 3.00 g/cm³", "Neighbours: Sr has 6 N at 2.66 Å [SrN₆ octahedron, angles 82 to 98°]. C has 2 N at 1.23 Å (180° apart). N has 1 C at 1.23 Å and 3 Sr at 2.66 Å.", "Formation energy: −0.948 eV per atom, from fcc Sr (space group Fm-3m), graphite (space group P6_3/mmc) and N₂ molecules.", "Magnetism: no moments.", "r²SCAN had relaxed the crystal to 17.19 Å³ per atom.", "Band gap (B3LYP): 4.62 eV, indirect, from the zone-boundary point k = (0, 0, 1.5) to Γ. The least direct gap is 5.58 eV, at a point near k = (0, 0.03, 0.52). On this structure r²SCAN's gap is 3.49 eV, and its least direct gap is 4.41 eV. Here k is in the reciprocal axes of the conventional cell."]}, "run_times": {"this_calculation": ["r²SCAN single point, 4 runs (4 atoms): from 3 s to 4 s (both of those: 675 k-points) on 4 vCPUs, summing to 14 s.", "r²SCAN relaxation (4 atoms, 196 k-points, 6 steps): 7 s on 4 vCPUs (Intel Xeon 6975P-C).", "B3LYP relaxation (4 atoms, 49 k-points, 6 steps): 6 s on 16 vCPUs (AMD EPYC).", "r²SCAN single point with band energies, 2 runs (4 atoms, 196 k-points): 3 s (bands at 24 k-points) and 4 s (bands at 91 k-points) on 4 vCPUs (AMD EPYC).", "B3LYP single point with band energies (4 atoms, 108 k-points, bands at 2 k-points): 5 s on 16 vCPUs (AMD EPYC).", "Together these used 4.8 vCPU-minutes."]}}